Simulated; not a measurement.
{"material": "amorphous Ta₇₁Ti₂₃Ba₆ oxide", "nominal_atomic_percent": {"Ba": 1.82, "O": 69.65, "Ta": 21.55, "Ti": 6.98}, "how_its_cells_were_made": "The learned potential PET-MAD-S 1.6 cooled 6 melts of about 102 atoms (starting temperature 4300 to 4500 K) at 94 to 98 K/ps, with its pressure corrected to DFT's, to 45% of their starting temperature, and then to 300 K in a few ps. VASP, in r²SCAN+rVV10 without spin, then relaxed each glass's atoms and volume at 0 K. Springs kept the hot anions from pairing. So fast a quench leaves more disorder than a real glass has, and the composition may really crystallise or unmix.", "cell": "Number 5 of 6. One cell's values scatter about the glass's.", "atoms_in_the_cell": {"Ba": 1, "O": 70, "Ta": 22, "Ti": 7}, "structure": {"method": "A learned potential's quench, last relaxed in r²SCAN+rVV10 by our DFT code.", "cubic_cell_side_angstrom": 10.998, "positions_angstrom": {"Ba": [[10.83, 4.47, 2.83]], "O": [[1.73, 10.73, 9.85], [2.83, 3.96, 6.19], [3.96, 5.67, 4.23], [1.86, 6.21, 2.52], [3.02, 0.82, 7.65], [1.85, 8.04, 10.66], [9.61, 2.63, 0.94], [5.02, 8.65, 7.83], [6.2, 5.72, 0.76], [0.96, 4.59, 0.15], [4.06, 1.74, 5.02], [2.71, 3.03, 3.31], [10.64, 9.79, 8.3], [2.88, 5.65, 9.83], [7.7, 9.98, 2.51], [7.58, 1.94, 10.17], [8.62, 0.51, 8.26], [5.92, 5.38, 6.49], [7.25, 1.54, 3.91], [7.98, 8.89, 7.18], [5.45, 2.34, 7.57], [10.09, 3.77, 6.64], [3.21, 0.7, 1.16], [0.97, 10.92, 6.12], [5.16, 1.91, 2.5], [10.28, 1.02, 2.98], [5.66, 3.93, 4.49], [0.2, 1.63, 8.28], [10.09, 6.74, 6.46], [4.24, 10.05, 5.98], [6.59, 4.34, 9.75], [7.33, 7.5, 5.14], [0.07, 6.91, 1.01], [8.05, 5.25, 7.78], [3.76, 6.17, 1.02], [5.13, 1.11, 9.8], [2.99, 6.56, 7.24], [7.76, 2.67, 7.61], [5.0, 7.71, 5.57], [4.05, 9.59, 10.44], [8.74, 8.6, 10.26], [6.15, 8.47, 0.56], [9.72, 6.69, 3.76], [4.57, 4.58, 8.51], [8.71, 3.77, 3.95], [6.98, 5.64, 3.26], [6.25, 0.22, 1.04], [4.45, 10.64, 3.35], [10.05, 9.41, 4.65], [2.34, 3.15, 9.03], [9.78, 3.64, 9.33], [2.52, 8.05, 4.8], [8.85, 5.24, 0.51], [8.36, 7.81, 1.49], [6.61, 10.13, 4.73], [1.66, 0.39, 3.74], [10.01, 6.56, 9.3], [5.22, 7.54, 3.05], [0.8, 1.84, 0.09], [0.7, 10.34, 1.23], [2.92, 8.76, 2.02], [9.75, 1.21, 5.72], [6.16, 10.94, 7.2], [2.13, 9.19, 7.66], [5.31, 6.93, 9.7], [0.81, 4.93, 8.25], [9.15, 10.92, 0.23], [4.4, 3.44, 0.24], [7.13, 3.34, 1.44], [6.92, 10.13, 9.62]], "Ta": [[3.3, 8.3, 6.59], [10.85, 0.07, 4.66], [6.25, 9.11, 6.19], [9.92, 5.4, 7.72], [4.78, 5.25, 10.44], [5.83, 6.09, 4.79], [8.86, 9.68, 8.62], [6.24, 0.18, 3.1], [6.7, 1.16, 8.66], [0.63, 3.21, 9.81], [2.33, 9.72, 0.38], [4.75, 1.63, 0.57], [1.34, 10.97, 8.04], [2.69, 4.75, 7.9], [3.2, 7.33, 3.2], [6.46, 4.15, 7.88], [1.93, 6.28, 0.43], [7.62, 9.76, 0.65], [10.52, 0.85, 1.14], [6.64, 7.01, 1.89], [9.51, 6.88, 0.07], [7.12, 3.36, 3.31]], "Ti": [[4.45, 0.81, 6.59], [8.3, 3.41, 10.98], [3.23, 1.05, 3.28], [5.37, 8.74, 9.67], [9.62, 2.17, 7.27], [3.73, 3.65, 4.61], [9.28, 7.66, 5.02]]}}, "density": {"method": "The volume that VASP's r²SCAN+rVV10 gave after the learned potential's quench.", "known_error": "It was 4% from the measured density (root mean square) in 45 oxide glasses and dense films.", "g_per_cm3": 6.96}, "thermal_conductivity": {"method": "Calculated by the harmonic theory of Allen and Feldman, in r²SCAN+rVV10 without spin, by our plane-wave PAW DFT code. That relaxed the cell's atoms again at its volume, to 0.003 eV/Å, and found its force constants by perturbation theory, at 500 eV and Γ. They were interpolated to 4×4×4 wavevectors, with the long-ranged forces of the Born charges. A mode's diffusivity sums its couplings to the others by the heat flux, and we gave that sum's delta function a Gaussian's standard deviation of 1.1 meV, which is four spacings of the lower half of the modes. The modes have Bose–Einstein statistics, and the structure is frozen at every temperature. Anharmonicity, the long free paths of sound waves, any electrons' heat and a film's interfaces are left out.", "known_error": "It usually reads low, and it failed its check on films. For about 55 bulk oxide glasses at room temperature, it gave a median 0.8 of the measured value, and 0.65 to 1.1 for eight in ten. About a quarter of those were measured as diffusivities, which we multiplied by our own heat capacities. For 19 oxide and nitride films the median was 0.8 too, but that range was 0.5 to 1.6, and it predicted the changes between one laboratory's films no better than assuming none. In–Zn and In–Ga–Zn oxides read 0.45 to 0.75, and no oxide of Hf or Zr could be checked. Other temperatures are nearly unchecked, and the cold values can be much lower still, as Si₃N₄'s was at 100 K.", "at_300_k_w_per_m_k": 0.728, "along_x_y_and_z_at_300_k_w_per_m_k": [0.677, 0.79, 0.716], "by_temperature_w_per_m_k": {"100 K": 0.375, "150 K": 0.511, "200 K": 0.607, "250 K": 0.676, "300 K": 0.728, "400 K": 0.795, "500 K": 0.834, "600 K": 0.859}}, "dielectric_response": {"method": "Perturbation theory in r²SCAN+rVV10 by our DFT code, on a shifted 2×2×2 mesh, with the ions' part from the harmonic modes at Γ. One soft mode can dominate that part in a cell.", "known_error": "These weren't themselves checked against measurements. In 356 oxide cells both constants were a median 2% above those of a method in VASP, whose static constant erred by about 25% against measured oxides. That one was 1.6 to 1.8 times too high for five of nine films with much La or Zr, and only 0.4 to 0.6 of the four highest measured constants, those of Nb₂O₅, SrTa₂O₆, LaLuO₃ and a bismuth borate.", "electronic_dielectric_constant": 4.53, "static_dielectric_constant": 22.2, "mean_born_charges_e": {"Ba": 3.06, "O": -2.52, "Ta": 6.33, "Ti": 4.91}}, "run_times": ["r²SCAN+rVV10 relaxation, perturbation theory with a field and Allen–Feldman sums in our DFT code (100 atoms): 755 s on 16 vCPUs (AMD EPYC)."]}